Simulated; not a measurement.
{"step": "Ru(C6H6)(tmm)* → Ru(tmm)* + C6H6*", "abbreviations": {"tmm": "trimethylenemethane, C4H6", "C6H6": "benzene, C6H6"}, "face": "Ru(0001)", "about": "Part of a network of reactions for the thermal atomic layer deposition of Ru on itself. The slab was cut from the crystal at rev-vdW-DF2's lattice (a = 2.711, c = 4.276 Å), and is 6.4 Å thick, with its lowest 50% of atoms held. In rev-vdW-DF2's tests of this slab with Cl, CO and an adatom, a finer k-mesh than the energies' moved an energy of adsorption by up to 0.01 eV (0.5%), a wider cell (where the site was the same) by 0.01 eV (0.6%), and more held layers by 0.07 eV (3.3%), where the percentages are of those energies' mean size.", "method": "Plane-wave PAW DFT in our DFT code. rev-vdW-DF2 made the structures and vibrations, from starts that learned potentials proposed, and r²SCAN+rVV10, optB88-vdW and RPBE are single points on those structures. optB88-vdW is close kin to rev-vdW-DF2, so their agreement shows little, and RPBE has no dispersion, so it binds large fragments too weakly. A star marks what is adsorbed. Each fragment is alone in its cell on a clean face, where a film that grows is crowded and rough. Energies are electronic, with no zero-point energy unless they say so. The slab is Ru100, with its lowest 50 atoms held, in a cell of 1.59 nm² by 27.5 Å, with a dipole correction. Its k-mesh is 2×2 shifted for structures and 3×3 shifted for energies, which are extrapolated from a Gaussian smearing of 0.2 eV. Each energy had a search for lower electronic states. rev-vdW-DF2's also tested for a magnet, and the other methods have spin only where it found one. Wavenumbers are with the slab held still, so by the reduced mass the stretch of a bond to one of its atoms is too low, by up to about half where that atom is much the lighter. Reactants and products are each at their lowest found, and apart, from runs that aren't among those timed here. For a metal complex that any cycle doses, a whole silane, H2, O2, O3 and N2O, that is only among the forms in which it lands from the gas. Free molecules and solids were relaxed in rev-vdW-DF2 too, in cells and meshes of their own, and each method has one cutoff for them and the slab. Atoms count as bonded within 1.22 times the sum of their covalent radii plus 0.1 Å, and hollows of different stacking aren't told apart.", "search": "The learned potential PET-MAD began 64 scans, and refined the lowest. Another learned potential climbed from 32 copies of the lowest tops. DFT tried 3 of the lowest paths, and a lower one may exist. Moves between sites and conformers are taken to be faster than the step. One calculator jumped between all these structures, which is the likely cause of any warning on its trajectory's energy.", "known_errors": ["Against 15 barriers of small molecules on Ru, Rh, Ir and NiAl, derived from measurements (three are those of functionals that match molecular beams, one of them RPBE), the mean absolute error was 0.41 eV (46% of the mean size) in rev-vdW-DF2, 0.50 (55%) in r²SCAN+rVV10, 0.35 (39%) in optB88-vdW and 0.16 (18%) in RPBE. On average rev-vdW-DF2 put the 7 from the gas 0.56 eV (77%) too low, the 5 splittings on the surface 0.29 eV (31%) too low and the 3 recombinations 0.28 eV (22%) too high. In rev-vdW-DF2, 29 differences between them of over 0.2 eV (0.87 on average) were 58% off, and 86% had the right sign. So rev-vdW-DF2 missed our pass mark (0.2 eV and 25%, with differences under 50% off and 85% right in sign). RPBE met it. Trends between faces are barely tested. No measured case had a halogen, a precursor or a large ligand, or was on Mo or a silicide.", "In all 26 whole reactions that were checked against tabulated enthalpies (of metal halides, carbonyls and RuO₄), all four methods put the way from the gaseous precursor to the film too far uphill, by a mean 1.6 to 1.9 eV a molecule (47% to 57% of the mean size). Their spread doesn't show this error, and how it's shared among the steps is unknown.", "A random 162 steps were searched again on PET-MAD alone, about three times as hard and from another seed. In rev-vdW-DF2 its top was over 0.1 eV lower (about 14% of a typical barrier) in 24, and that much higher in 11. Only 10 of the lower ones were converged saddles that lead to the products, and those were at most 0.5 eV lower.", "As a test of the program alone, VASP made r²SCAN+rVV10 single points on the same structures for 1099 steps of smaller fragments without spin. Its barriers differed from our DFT code's by a mean 0.004 eV (0.6% of their mean size), and by at most 0.03."], "outcome": "On the lowest proposed path DFT couldn't converge this step's saddle, so the barrier is only an estimate, which may be too high or too low. The top is no stationary point: DFT relaxed it with its reacting coordinates held where PET-MAD's path was highest, and with springs on any other bond within the adsorbate that was about to part. Its distances from the slab were held too, as a first relaxation slid away from that point or was otherwise unsound. ", "reaction_energy_eV": {"rev-vdW-DF2": -2.85, "r²SCAN+rVV10": -3.17, "optB88-vdW": -2.63, "RPBE": -1.77, "range": "1.40 eV, 54% of their mean size (0.54 eV without RPBE)", "signs": "agree"}, "in_rev-vdW-DF2": {"apart": {"Ru(C6H6)(tmm)*": "C to 1 Ru (×3)", "Ru(tmm)*": "Ru to 4 Ru; C to 1 Ru; C to 3 Ru; C to 2 Ru", "C6H6*": "C to 1 Ru (×3)"}, "at_the_top": {"bonds_to_the_slab_Å": {"C12–Ru(s)": [2.27], "C14–Ru(s)": [2.25], "C16–Ru(s)": [2.22], "C18–Ru(s)": [2.23], "C20–Ru(s)": [2.27], "C22–Ru(s)": [2.26]}, "own_bonds_Å": {"Ru1–C2": 2.16, "Ru1–C5": 2.0, "C2–C5": 1.44, "Ru1–C6": 2.08, "C5–C6": 1.48, "Ru1–C9": 2.12, "C5–C9": 1.45, "C12–C14": 1.43, "Ru1–C16": 2.38, "C14–C16": 1.47, "Ru1–C18": 2.3, "C16–C18": 1.45, "Ru1–H19": 1.99, "C18–C20": 1.46, "C12–C22": 1.46, "C20–C22": 1.43}, "bader_charge_e": -0.35, "bader_charges_e": {"Ru1": 0.49, "C2": -0.13, "C5": -0.07, "C6": -0.13, "C9": -0.13, "C12": -0.11, "C14": -0.1, "C16": -0.2, "C18": -0.22, "C20": -0.1, "C22": -0.11}, "work_function_eV": {"clean": 5.29, "with_it": 4.58}, "d_band_centre_of_the_bonded_atoms_when_clean_eV": -1.46, "largest_move_of_a_slab_atom_Å": 0.11, "wavenumbers_cm-1": "19 28 65 69 71 81 101 144 166 285 314 338 363 370 401 425 445 450 474 537 551 577 722 735 747 752 757 770 780 797 843 855 860 883 901 919 925 926 934 964 978 996 1000 1099 1110 1131 1273 1277 1307 1316 1341 1356 1383 1391 1413 1435 1446 2568 2675 2944 3013 3026 3028 3047 3056 3062 3066 3096 3111"}}, "notes": ["Ru(C6H6)(tmm)* is taken as it lands from the gas, with no full bond from its Ru to the slab. A form with one may be much lower, and may be the one in which it lands on another face.", "Whatever has over nine atoms other than H is in a wider cell than the rest. Each energy is taken against its own cell's clean slab.", "In RPBE the reactant lies above the free molecule at this structure, so that method's rates here mean little."], "run_times": ["a search for a fragment's poses with the learned potential PET-MAD (123 atoms): 1,322 s on 16 vCPUs (AMD EPYC).", "a search for a step's saddles with the learned potential PET-MAD (123 atoms): 7,072 s on 16 vCPUs (AMD EPYC).", "rev-vdW-DF2 search for a saddle and its ends in our DFT code, with the learned potential PET-MAD choosing the steps (123 atoms): 16,731 s on 16 vCPUs (AMD EPYC).", "rev-vdW-DF2 relaxation of a slab in our DFT code (100 atoms): 82 s on 16 vCPUs (AMD EPYC).", "rev-vdW-DF2 single point on a slab in our DFT code, with a search for lower electronic states, 3 runs (100 to 123 atoms): 43 to 1,062 s each on 16 vCPUs (AMD EPYC).", "r²SCAN+rVV10 single point on a slab in our DFT code, with a search for lower electronic states, 2 runs (100 to 123 atoms): 330 to 424 s each on 16 vCPUs (AMD EPYC).", "optB88-vdW single point on a slab in our DFT code, with a search for lower electronic states, 2 runs (100 to 123 atoms): 94 to 245 s each on 16 vCPUs (AMD EPYC, Intel Xeon).", "RPBE single point on a slab in our DFT code, with a search for lower electronic states, 2 runs (100 to 123 atoms): 73 to 121 s each on 16 vCPUs (AMD EPYC).", "searches for saddles and their ends with a learned potential, and not DFT (123 atoms): 46 s on one shared H100.", "rev-vdW-DF2 relaxation of a held top in our DFT code, with the learned potential PET-MAD choosing the steps (123 atoms): 212 s on 16 vCPUs (AMD EPYC).", "rev-vdW-DF2 force constants of an adsorbate by finite differences in our DFT code, 4 runs (123 atoms): 1,468 to 2,732 s each on 16 vCPUs (AMD EPYC, Intel Xeon)."]}